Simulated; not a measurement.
{"formula": "Pu2SbTe", "space_group": "P4/mmm", "property": "magnetic ground state among collinear orders", "method": {"name": "r²SCAN+rVV10", "program": "dft", "known_error": "On compounds of Ce, Yb and the actinides in our tests, it told rightly whether a magnet has a net moment or is an antiferromagnet in 29 of 41, and gave moments to 30 of 43 that have no magnetic order."}, "notes": ["The moments are spins alone, and a site's is that within a sphere whose radius is about 0.4 of its atom's shortest bond.", "A label such as Pu1 counts that element's sites, in the structure's order.", "The values with spin–orbit coupling rest on a further run, with no atom moved and the spins started along c. All the others leave it out. A small change in an actinide's spin doesn't show that the coupling matters little.", "The polarisation is averaged over about 0.1 eV.", "A partly filled 5f shell has several states in r²SCAN, and a calculation can end in one that is up to 0.1 eV per atom above the lowest, with another gap and another ranking of the magnetic orders. In our tests, r²SCAN's volumes for metals with moments on plutonium ran from 6% too small to 10% too large.", "The moments on plutonium are the spins alone, without the orbital moment, which opposes the spin and is usually as large or larger. The real moments on plutonium, and their order, may be quite different, and in many such metals they vanish. With five 5f electrons plutonium's real moment is about 1 μB at most, and with six it is zero, so a larger spin here doesn't mean a larger real moment.", "The fillings of the 5f orbitals in these states weren't compared, so some of the difference between them may not be a coupling of the spins.", "r²SCAN+rVV10 can give a metal moments that are too large, or that the real one lacks, and can choose the wrong order."], "caution": "Some of these results are doubtful; see the notes after them.", "structure": {"cell": {"a": 4.462, "c": 6.301}, "sites": [["Pu", "1a", 0, 0, 0], ["Pu", "1d", 0.5, 0.5, 0.5], ["Sb", "1b", 0, 0, 0.5], ["Te", "1c", 0.5, 0.5, 0]], "relaxed_in": "r²SCAN+rVV10", "starting_structure": "a guess, made by putting other elements into another crystal's structure, and relaxing or resizing it with learned potentials"}, "values": {"magnetic_order": "ferromagnetic", "kind_of_order_is_decided_in_this_method": true, "net_moment_μB_per_formula_unit": 10.98, "magnetisation_T": 1.02, "site_moments_μB": {"Pu1": 5.25, "Pu2": 5.12, "Sb": -0.17, "Te": -0.09}, "spin_polarisation_at_fermi_level_percent": 96, "with_spin_orbit": {"sizes_of_spin_moments_μB": {"Pu": {"from": 4.93, "to": 5.05}, "Sb": 0.14}, "net_spin_moment_μB_per_formula_unit": 10.63}, "without_it_on_the_same_k_points": {"sizes_of_spin_moments_μB": {"Pu": {"from": 5.12, "to": 5.25}, "Sb": 0.17}, "net_spin_moment_μB_per_formula_unit": 10.98}, "list_of_orders": [{"order": "parallel spins", "energy_meV_per_magnetic_atom": 0}, {"order": "spins opposed in 1/4 of the Pu1–Pu2 pairs at 4.46 Å, 1/3 of the Pu1–Pu1 pairs at 6.31 Å and 1/3 of the Pu2–Pu2 pairs at 6.31 Å", "energy_meV_per_magnetic_atom": 38}, {"order": "spins opposed in half of the Pu1–Pu2 pairs at 4.46 Å, none of the Pu1–Pu1 pairs at 6.31 Å and none of the Pu2–Pu2 pairs at 6.31 Å", "energy_meV_per_magnetic_atom": 43}, {"order": "spins opposed in half of the Pu1–Pu2 pairs at 4.46 Å, all of the Pu1–Pu1 pairs at 6.31 Å and all of the Pu2–Pu2 pairs at 6.31 Å", "energy_meV_per_magnetic_atom": 46}]}, "ground_state": {"method": "r²SCAN+rVV10", "program": "dft", "energy_above_hull_meV_per_atom": 0}, "notes_on_the_results": {"notes": ["By their coarse meshes of k-points, the list's energies can be several meV off.", "The pairs that Te bridges at over 140° are Pu–Te–Pu at 6.31 Å (180°).", "This is the lowest state found from 11 collinear starts. The list's distances and energies, per Pu, are from rougher runs with fewer k-points, on the structure relaxed from parallel spins. With the two compared states relaxed and with the full k-points, the best other state of short period (spins opposed in half of the Pu1–Pu2 pairs at 4.46 Å, none of Pu1–Pu1 at 6.31 Å and none of Pu2–Pu2 at 6.31 Å) lies 59 meV per Pu higher. An order that turns over less often, as with two layers up and two down, or unevenly, as with one spin in four, lies closer to parallel spins, at +38 meV per Pu in the rougher runs, but isn't counted as the best other state. At least one more order whose period is longer than the shortest in its direction lies closer too, and isn't counted either. The list leaves out further states, from +43 up.", "It isn't a half-metal: the minority spin has a gap of 0.24 eV, but the Fermi level lies 0.16 eV above it. DFT can miss strong correlation in the 5f bands of plutonium, so the real states at the Fermi level may be quite different.", "Spin–orbit coupling takes the ground state's density of states at the Fermi level from 1.46 to 2.35 per eV per atom. So large a change may come from a sharp peak, and is then unreliable."]}}